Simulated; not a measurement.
{"formula": "C8H20ClLiO8", "space_group": "C2/c", "property": "Bader charges", "method": {"name": "r²SCAN+rVV10, with Bader's analysis of the density", "program": "our DFT code", "known_error": "In our tests on over 100 crystals, our DFT code's and VASP's mean charges of an element differed by 0.01 e in the median, and by about 0.3 e at most, in perchlorates, where our DFT code's match a calculation with all the electrons."}, "notes": ["Sites are numbered by element in the order of the structure's list, and are given only where an element's atoms differ by 0.05 e or more.", "A Bader charge is not an oxidation state: in a salt it's usually smaller, and in an alloy it also counts how the atoms share the space.", "Our own script averages the atoms' charges, and gives any maximum of the density on a bond between two like atoms of a non-metal or metalloid to those atoms.", "The remaining notes are on the crystal's structure and ground state.", "In a crystal of molecules, the gap in r²SCAN+rVV10 was typically 35 to 45% narrower than by G₀W₀ in our tests."], "structure": {"cell": {"a": 12.595, "b": 8.758, "c": 11.98, "beta": 105.07}, "sites": [["Li", "4e", 0, 0.0743, 0.25], ["H", "8f", 0.0182, 0.4281, 0.1278], ["H", "8f", 0.0209, 0.2744, 0.4731], ["H", "8f", 0.1099, 0.3616, 0.0466], ["H", "8f", 0.1041, 0.0321, 0.0182], ["H", "8f", 0.1557, 0.3732, 0.3039], ["H", "8f", 0.1922, 0.1232, 0.9443], ["H", "8f", 0.2068, 0.3063, 0.5831], ["H", "8f", 0.247, 0.3103, 0.2216], ["H", "8f", 0.2586, 0.0561, 0.304], ["H", "8f", 0.2438, 0.0261, 0.5449], ["C", "8f", 0.047, 0.3275, 0.0899], ["C", "8f", 0.1719, 0.0147, 0.9792], ["C", "8f", 0.1822, 0.2743, 0.2615], ["C", "8f", 0.2261, 0.1493, 0.3465], ["O", "8f", 0.049, 0.1444, 0.6791], ["O", "8f", 0.0842, 0.3388, 0.8221], ["O", "8f", 0.0902, 0.2161, 0.1766], ["O", "8f", 0.138, 0.0962, 0.3901], ["Cl", "4e", 0, 0.7561, 0.25]], "relaxed_in": "r²SCAN+rVV10", "starting_structure": "a measured one from the Crystallography Open Database"}, "values": {"mean_charges_e": {"Li": 0.91, "H": 0.04, "C": 0.48, "O": -1.1, "Cl": 3.27}, "charges_of_unlike_sites_e": {"H1": 0.04, "H2": 0.07, "H3": 0.03, "H4": 0.08, "H5": 0.03, "H6": 0.03, "H7": 0.04, "H8": 0.05, "H9": 0.04, "H10": 0.02, "O1": -1.05, "O2": -1.06, "O3": -1.15, "O4": -1.16}, "mean_basin_volumes_Å3": {"Li": 3.1, "H": 6.4, "C": 8.1, "O": 14.6, "Cl": 5.5}}, "ground_state": {"method": "r²SCAN+rVV10", "program": "our DFT code", "energy_above_hull_meV_per_atom": 428, "magnetic_order": "none"}, "notes_on_the_results": {"notes": ["The remaining notes are on the crystal's structure and ground state.", "Its volume ends 8% smaller than in the measured structure from which it began. The calculation leaves out thermal and zero-point expansion."]}, "run_times": {"this_property": ["Our DFT code, r²SCAN+rVV10 single point with Bader charges (76 atoms, 72 k-points): 28 s on 16 vCPUs (AMD EPYC)."]}}